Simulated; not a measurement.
{"formula": "AmCl5", "space_group": "P-1", "property": "magnetic ground state among collinear orders", "method": {"name": "r²SCAN+rVV10", "program": "dft", "known_error": "On compounds of Ce, Yb and the actinides in our tests, it told rightly whether a magnet has a net moment or is an antiferromagnet in 29 of 41, and gave moments to 30 of 43 that have no magnetic order."}, "notes": ["The moments are spins alone, and a site's is that within a sphere whose radius is about 0.4 of its atom's shortest bond.", "A label such as Cl3 counts that element's sites, in the structure's order.", "The values with spin–orbit coupling rest on a further run, with no atom moved and the spins started along c. All the others leave it out.", "Nearly all the compounds of Am from which the hull is built are copies of like elements' compounds, so a missing competing phase is likelier than usual.", "A partly filled 5f shell has several states in r²SCAN, and a calculation can end in one that is up to 0.1 eV per atom above the lowest, with another gap and another ranking of the magnetic orders. In our tests against measurement, r²SCAN bound trivalent americium too weakly, by about 0.8 eV for each Am atom, and tetravalent by 0.4. So it can make americium divalent where it really isn't.", "The moments on americium are the spins alone, without the orbital moment, which opposes the spin and is usually as large or larger. The real moments on americium, and their order, may be quite different, or they may vanish.", "r²SCAN puts the filled 5f levels of americium too high and the empty ones too low, so the real gap may be much wider than r²SCAN's, as it was by 1.5 to 2 eV in our tests of three dioxides.", "The ground state's two gaps alone don't show whether spin–orbit coupling has inverted the bands.", "With spin–orbit coupling a gap in r²SCAN+rVV10 is usually too narrow, unless the bands are inverted, so it needn't be nearer the real one than the gap without."], "caution": "Some of these results are doubtful; see the notes after them.", "values": {"magnetic_order": "ferromagnetic", "kind_of_order_is_decided_in_this_method": false, "net_moment_μB_per_formula_unit": 6.0, "magnetisation_T": 0.44, "site_moments_μB": {"Am": 5.79, "Cl3": -0.04}, "with_spin_orbit": {"sizes_of_spin_moments_μB": {"Am": 5.6}, "net_spin_moment_μB_per_formula_unit": 5.85}, "without_it_on_the_same_k_points": {"sizes_of_spin_moments_μB": {"Am": 5.79}, "net_spin_moment_μB_per_formula_unit": 6.0}, "list_of_orders": [{"order": "parallel spins", "energy_meV_per_magnetic_atom": 0}, {"order": "spins opposed in none of the Am–Am pairs at 4.40 Å, none at 5.45 Å and all at 6.88 Å", "energy_meV_per_magnetic_atom": 0.3}, {"order": "spins opposed in none of the Am–Am pairs at 4.40 Å, all at 5.45 Å and none at 6.88 Å", "energy_meV_per_magnetic_atom": 3.5}, {"order": "spins opposed in none of the Am–Am pairs at 4.40 Å, all at 5.45 Å and half at 6.88 Å", "energy_meV_per_magnetic_atom": 3.6}]}, "structure": {"cell": {"a": 4.405, "b": 5.453, "c": 6.872, "alpha": 103.03, "beta": 87.44, "gamma": 94.54}, "sites": [["Am", "1a", 0, 0, 0], ["Cl", "1c", 0, 0.5, 0], ["Cl", "2i", 0.1384, 0.3569, 0.4449], ["Cl", "2i", 0.5127, 1.0338, 0.7622]], "relaxed_in": "r²SCAN+rVV10", "starting_structure": "a guess, made by putting other elements into another crystal's structure, with its cell estimated from like compounds, by learned potentials and a fit to DFT's volumes"}, "ground_state": {"method": "r²SCAN+rVV10", "program": "dft", "energy_above_hull_meV_per_atom": 70}, "notes_on_the_results": {"notes": ["By their coarse meshes of k-points, the list's energies can be several meV off.", "The crystal's relaxation moved far from the starting structure.", "The crystal's strongest bonds, judged by their lengths, formed layers before its relaxation, and now form a three-dimensional network.", "The magnetic order is undecided, since the lowest states are too close to rank with confidence. One of them has opposed spins and no net moment, and the values are for another. The pairs that Cl bridges at over 140° are Am–Cl–Am at 5.45 Å (180°).", "This is the lowest state found from 13 collinear starts. The list's distances and energies, per Am, are from rougher runs with fewer k-points, on the structure relaxed from parallel spins. With the full k-points, and relaxed only where that promised a gain, the best other state lies 0.3 meV per Am higher. The gap depends on the order: in r²SCAN+rVV10 and on the same k-points, another state, with opposed spins and no net moment, has a gap that is 0.08 eV wider. In the rougher runs, an opposed order at +3.5 meV per Am has a gap in r²SCAN+rVV10 that is 0.35 eV wider than parallel spins'. The list leaves out further states, from +3.7 up."]}}